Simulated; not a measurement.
{"series": "on W(110), with half a layer of O in threefold hollows (2×1): MCl₄ dissociates at its bond to Cl", "what_changes": "the central atom M", "about": "These values are gathered from the members' own records, and the series may have further members that aren't given here. A pair of members is compared in the methods that have both. The methods disagree on it if two put it in opposite orders, each by more than any stated margin, and it's otherwise too close to tell if one is within that margin. Signs are counted likewise. A percentage is null where the mean size is within the margin. Agreement between methods doesn't show that they're right.", "quantities": [{"quantity": "the largest rise on the whole way from the reactants to the products, any desorption included, in eV", "methods_and_checks": ["Plane-wave PAW DFT on slabs in the DFT code, with no zero-point terms. A learned potential proposed the structures, r²SCAN+rVV10 converged them, and any other method is a single point on those. This sort of step missed our check against measurements. Against 10 barriers from the gas to the dissociation of H₂, CH₄ and NH₃ on elemental metals, derived from experiments, r²SCAN+rVV10 was off by 0.34 eV on average (55% of their mean size), and too low in 9. Of 24 differences over 0.3 eV between those cases, r²SCAN+rVV10 had the right sign in 24, and was off by 0.26 eV (35%) on average. Most of the references are for a rigid face, where ours relaxes. That of H₂ on Ru is on the way in from the gas, where ours is a later saddle. No precursor was checked. RPBE has no dispersion term, so can put a state that dispersion binds, as it does a large adsorbed molecule, far too high. The methods' agreement is therefore also counted without it."], "members": [{"member": "Hf", "r²SCAN+rVV10": 0.02, "rev-vdW-DF2": 0.03, "RPBE": 0.2}, {"member": "Ti", "note": "No saddle was found.", "r²SCAN+rVV10": 0.0}]}, {"quantity": "the adsorption energy, in eV", "methods_and_checks": ["Plane-wave PAW DFT on slabs in the DFT code, with no zero-point terms. A learned potential proposed the structures, r²SCAN+rVV10 converged them, and any other method is a single point on those. This sort of step missed our check against measurements. Against 10 barriers from the gas to the dissociation of H₂, CH₄ and NH₃ on elemental metals, derived from experiments, r²SCAN+rVV10 was off by 0.34 eV on average (55% of their mean size), and too low in 9. Of 24 differences over 0.3 eV between those cases, r²SCAN+rVV10 had the right sign in 24, and was off by 0.26 eV (35%) on average. Most of the references are for a rigid face, where ours relaxes. That of H₂ on Ru is on the way in from the gas, where ours is a later saddle. No precursor was checked. RPBE has no dispersion term, so can put a state that dispersion binds, as it does a large adsorbed molecule, far too high. The methods' agreement is therefore also counted without it."], "members": [{"member": "Hf", "r²SCAN+rVV10": -2.17, "rev-vdW-DF2": -1.76, "RPBE": 0.08}, {"member": "Ti", "r²SCAN+rVV10": -1.63, "rev-vdW-DF2": -1.32, "RPBE": 0.34}], "agreement": {"margin": 0.03, "all methods but RPBE": {"on_each_member's_sign": {"agree": 2, "disagree": 0}, "on_each_pair's_order": {"agree": 1, "disagree": 0}}, "all methods": {"on_each_member's_sign": {"agree": 0, "disagree": 2}, "on_each_pair's_order": {"agree": 1, "disagree": 0}}, "rev-vdW-DF2 against r²SCAN+rVV10": {"on_each_member's_sign": {"agree": 2, "disagree": 0}, "on_each_pair's_order": {"agree": 1, "disagree": 0}, "mean_difference": 0.36, "mean_absolute_difference_as_percent_of_the_mean_size": 18.9, "mean_absolute_difference_in_changes_between_members_as_percent_of_their_mean_size": 18.5}, "RPBE against r²SCAN+rVV10": {"on_each_member's_sign": {"agree": 0, "disagree": 2}, "on_each_pair's_order": {"agree": 1, "disagree": 0}, "mean_difference": 2.11, "mean_absolute_difference_as_percent_of_the_mean_size": 111.1, "mean_absolute_difference_in_changes_between_members_as_percent_of_their_mean_size": 51.9}}}, {"quantity": "the reaction energy, in eV", "methods_and_checks": ["Plane-wave PAW DFT on slabs in the DFT code, with no zero-point terms. A learned potential proposed the structures, r²SCAN+rVV10 converged them, and any other method is a single point on those. This sort of step missed our check against measurements. Against 10 barriers from the gas to the dissociation of H₂, CH₄ and NH₃ on elemental metals, derived from experiments, r²SCAN+rVV10 was off by 0.34 eV on average (55% of their mean size), and too low in 9. Of 24 differences over 0.3 eV between those cases, r²SCAN+rVV10 had the right sign in 24, and was off by 0.26 eV (35%) on average. Most of the references are for a rigid face, where ours relaxes. That of H₂ on Ru is on the way in from the gas, where ours is a later saddle. No precursor was checked. RPBE has no dispersion term, so can put a state that dispersion binds, as it does a large adsorbed molecule, far too high. The methods' agreement is therefore also counted without it."], "members": [{"member": "Hf", "r²SCAN+rVV10": -2.55, "rev-vdW-DF2": -2.11, "RPBE": -0.17}, {"member": "Ti", "r²SCAN+rVV10": -2.61, "rev-vdW-DF2": -2.14, "RPBE": -0.13}], "agreement": {"margin": 0.03, "all methods but RPBE": {"on_each_member's_sign": {"agree": 2, "disagree": 0}, "on_each_pair's_order": {"agree": 0, "disagree": 0, "too_close_to_tell": 1}}, "all methods": {"on_each_member's_sign": {"agree": 2, "disagree": 0}, "on_each_pair's_order": {"agree": 0, "disagree": 1}}, "rev-vdW-DF2 against r²SCAN+rVV10": {"on_each_member's_sign": {"agree": 2, "disagree": 0}, "on_each_pair's_order": {"agree": 0, "disagree": 0, "too_close_to_tell": 1}, "mean_difference": 0.455, "mean_absolute_difference_as_percent_of_the_mean_size": 17.6, "mean_absolute_difference_in_changes_between_members_as_percent_of_their_mean_size": 50.0}, "RPBE against r²SCAN+rVV10": {"on_each_member's_sign": {"agree": 2, "disagree": 0}, "on_each_pair's_order": {"agree": 0, "disagree": 1}, "mean_difference": 2.43, "mean_absolute_difference_as_percent_of_the_mean_size": 94.2, "mean_absolute_difference_in_changes_between_members_as_percent_of_their_mean_size": 166.7}}}]}